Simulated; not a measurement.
{"formula": "TiRhPtZn", "space_group": "F-43m", "property": "relaxed structure and formation energy", "method": {"name": "r²SCAN", "program": "dft", "known_error": "On alloys and other crystals with few anions or none in our tests, it missed measured formation enthalpies by 0.05 eV per atom and volumes by 1.5% on average. Its competing phases and elements may have used any of our builds. Put on one zero, their energies agreed within 0.13 meV per atom in nine of ten, but about one magnetic run in fifty ended in another state."}, "notes": ["A learned potential took the relaxation's first steps, and DFT finished it. No distortion of lower symmetry was looked for, except any that an order of spins or orbitals brings, so the crystal may be unstable against one.", "The values with spin–orbit coupling rest on a further run, with no atom moved. All the others leave it out.", "The hull is built from a list of measured and predicted phases of these elements, in the same method. Most of those were relaxed by a learned potential and then loosely by DFT, which in a few left the potential's cell as it was.", "In our tests the cohesive energies of 22 transition metals missed by 0.4 eV per atom on average, and a compound carries its elements' errors in proportion.", "The states at the Fermi level are averaged over about 0.1 eV.", "The formation energy is relative to ω-Ti (lower in r²SCAN than its usual form), fcc Rh, fcc Pt and hcp Zn.", "Our list of phases has no other structure of this formula, so none was compared."], "caution": "Some of these results are doubtful; see the notes after them.", "structure": {"cell": {"a": 6.124}, "sites": [["Ti", "4a", 0, 0, 0], ["Rh", "4c", 0.25, 0.25, 0.25], ["Pt", "4d", 0.75, 0.75, 0.75], ["Zn", "4b", 0.5, 0.5, 0.5]], "relaxed_in": "r²SCAN", "before_relaxation": {"source": "a calculated one from the Alexandria database", "space_group": "F-43m", "cell": {"a": 6.176}, "sites": [["Ti", "4a", 0, 0, 0], ["Rh", "4c", 0.25, 0.25, 0.25], ["Pt", "4d", 0.75, 0.75, 0.75], ["Zn", "4b", 0.5, 0.5, 0.5]]}}, "values": {"formation_energy_eV_per_atom": -0.817, "energy_above_hull_meV_per_atom": 64, "cohesive_energy_eV_per_atom": 5.14, "band_gap_eV": 0.0, "states_at_fermi_level_per_eV_per_atom": 0.8, "unenhanced_sommerfeld_coefficient_mJ_per_K2_per_mol_of_atoms": 1.88, "density_g_per_cm3": 11.89, "volume_Å3_per_atom": 14.35, "magnetic_order": "none", "formation_energy_with_spin_orbit_eV_per_atom": -0.808, "band_gap_with_spin_orbit_eV": 0.0, "states_at_fermi_level_with_spin_orbit_per_eV_per_atom": 0.8, "dimensions_of_bonding": 3, "is_polar": false, "nearest_neighbours_Å": {"Rh–Zn": 2.65, "Ti–Pt": 2.65, "Ti–Rh": 2.65}, "neighbours": {"Ti": "4 Rh at 2.65 Å, 4 Pt at 2.65 Å and 6 Zn at 3.06 Å", "Rh": "4 Ti at 2.65 Å, 4 Zn at 2.65 Å and 6 Pt at 3.06 Å", "Pt": "4 Ti at 2.65 Å, 4 Zn at 2.65 Å and 6 Rh at 3.06 Å", "Zn": "4 Rh at 2.65 Å, 4 Pt at 2.65 Å and 6 Ti at 3.06 Å"}, "lowest_mixture_of_other_formulas": [{"formula": "TiPt2Zn", "space_group": "I4/mmm", "share_of_atoms": 0.5, "formation_energy_eV_per_atom": -0.906, "structure_is_from": "our own calculations"}, {"formula": "TiRh2Zn", "space_group": "Fm-3m", "share_of_atoms": 0.5, "formation_energy_eV_per_atom": -0.856, "structure_is_from": "the Materials Project"}], "energy_above_that_mixture_meV_per_atom": 64}, "notes_on_the_results": {"notes": ["In a separate calculation of its elastic constants at 0 K, a strain lowered the structure's energy, so it came out mechanically unstable. These values are for it undistorted.", "Weak moments appear on a coarse mesh of k-points, but not on the finest."]}, "run_times": {"relaxation_and_ground_state": ["The learned potential PET-MAD, first guess at the structure, which DFT may not use (4 atoms): 11 s on 4 vCPUs (AMD EPYC).", "r²SCAN single point, 6 runs: from 5 s (4 atoms, 8×8×8 k-mesh, light settings) to 57 s (8 atoms, 256 k-points, spin-polarised, light settings) on 4 vCPUs (Intel Xeon), summing to 1.7 min.", "r²SCAN relaxation, 2 runs (4 atoms): 17 s (15×15×15 k-mesh, 3 steps) and 18 s (9×9×9 k-mesh, spin-polarised, 5 steps) on 4 vCPUs (Intel Xeon).", "r²SCAN relaxation, 2 runs (4 atoms, 15×15×15 k-mesh, spin-polarised, 3 steps): 13 to 16 s each on 16 vCPUs (Intel Xeon).", "r²SCAN single point with band energies (4 atoms, 9×9×9 k-mesh, bands at 132 k-points): 11 s on 4 vCPUs (Intel Xeon).", "r²SCAN single point with density of states (4 atoms, 13×13×13 k-mesh): 12 s on 4 vCPUs (Intel Xeon).", "r²SCAN+SOC single point with density of states (4 atoms, 13×13×13 k-mesh): 10 s on 16 vCPUs (Intel Xeon).", "Together these used 22 vCPU-minutes."]}}